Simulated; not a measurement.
{"material": "amorphous Hf₃₉La₂₆Al₂₄Ta₁₁ oxide", "nominal_atomic_percent": {"Al": 8.56, "Hf": 13.9, "La": 9.27, "O": 64.35, "Ta": 3.92}, "how_its_cells_were_made": "The learned potential PET-MAD-S 1.6 cooled 6 melts of about 101 atoms (starting temperature 4200 to 4500 K) at 93 to 98 K/ps, with its pressure corrected to DFT's, to 45% of their starting temperature, and then to 300 K in a few ps. VASP, in r²SCAN+rVV10 without spin, then relaxed each glass's atoms and volume at 0 K. Springs kept the hot anions from pairing. So fast a quench leaves more disorder than a real glass has, and the composition may really crystallise or unmix.", "cells": 6, "density": {"method": "The volume that VASP's r²SCAN+rVV10 gave after the learned potential's quench.", "known_error": "It was 4% from the measured density (root mean square) in 45 oxide glasses and dense films.", "g_per_cm3": 7.21}, "thermal_conductivity": {"method": "Calculated by the harmonic theory of Allen and Feldman, in r²SCAN+rVV10 without spin, by our plane-wave PAW DFT code. That relaxed each cell's atoms again at its volume, to 0.003 eV/Å, and found its force constants by perturbation theory, at 500 eV and Γ. They were interpolated to 4×4×4 wavevectors, with the long-ranged forces of the Born charges. A mode's diffusivity sums its couplings to the others by the heat flux, and we gave that sum's delta function a Gaussian's standard deviation of 1.1 meV, which is four spacings of the lower half of the modes. The modes have Bose–Einstein statistics, and the structure is frozen at every temperature. Anharmonicity, the long free paths of sound waves, any electrons' heat and a film's interfaces are left out.", "known_error": "It usually reads low, and it failed its check on films. For about 55 bulk oxide glasses at room temperature, it gave a median 0.8 of the measured value, and 0.65 to 1.1 for eight in ten. About a quarter of those were measured as diffusivities, which we multiplied by our own heat capacities. For 19 oxide and nitride films the median was 0.8 too, but that range was 0.5 to 1.6, and it predicted the changes between one laboratory's films no better than assuming none. In–Zn and In–Ga–Zn oxides read 0.45 to 0.75, and no oxide of Hf or Zr could be checked. Other temperatures are nearly unchecked, and the cold values can be much lower still, as Si₃N₄'s was at 100 K.", "numerical_tests": "In tests on three to fourteen oxide cells each, other k-points, a higher cutoff or HSE06 moved the value at 300 K by under 2%. Twice the atoms moved Al₂O₃'s by 2%, and SiO₂'s by −1 ± 8%. VASP's force constants, with our own sum, agreed within 3% in two cells.", "cautions": ["Some of these results are doubtful; see the notes after them."], "at_300_k_w_per_m_k": 0.772, "its_standard_error_over_the_cells": 0.01, "by_cell_at_300_k_w_per_m_k": {"1": 0.731, "2": 0.766, "3": 0.782, "4": 0.757, "5": 0.776, "6": 0.821}, "thermal_diffusivity_at_300_k_mm2_per_s": 0.328, "by_temperature_w_per_m_k": {"100 K": 0.384, "150 K": 0.529, "200 K": 0.637, "250 K": 0.716, "300 K": 0.772, "400 K": 0.843, "500 K": 0.883, "600 K": 0.907}, "notes_on_the_results": {"cautions": ["In cell 1, some interpolated modes away from Γ are imaginary, and are left out."]}}, "minimum_thermal_conductivity": {"method": "Cahill and Pohl's formula, for comparison, with the speeds of sound from Voigt's averages of VASP's r²SCAN+rVV10 elastic constants. For those a learned potential proposed how the ions follow a strain.", "known_error": "For about 75 oxides and nitrides, the value at 300 K was a median 1.0 times the measured one, and 0.7 to 1.6 for eight in ten. Such cells' Young's moduli average about a fifth under the measured ones, so the speeds are probably a tenth low.", "longitudinal_and_transverse_speeds_km_per_s": [4.88, 2.52], "at_300_k_w_per_m_k": 0.89, "at_high_temperature_w_per_m_k": 0.99}, "thermodynamics": {"method": "Our harmonic sums over the same r²SCAN+rVV10 modes of our DFT code, at constant volume.", "known_error": "They weren't checked against measurements. They leave out anharmonicity, expansion, the glass transition and the configurational entropy.", "heat_capacity_j_per_g_k": {"100 K": 0.14, "150 K": 0.206, "200 K": 0.259, "250 K": 0.298, "300 K": 0.327, "400 K": 0.365, "500 K": 0.386, "600 K": 0.4}, "vibrational_entropy_at_300_k_j_per_k_and_mole_of_atoms": 20.4, "zero_point_energy_mev_per_atom": 68.8}, "vibrations": {"method": "Our sums over the same harmonic r²SCAN+rVV10 modes and Allen–Feldman diffusivities of our DFT code, with the cells pooled. A participation ratio is 1 where all atoms share a mode's energy equally.", "known_error": "They weren't checked against measurements. In four cells of various glasses, VASP's wavenumbers agreed within about 5 cm⁻¹ (root mean square). So small a cell describes the lowest band poorly, and overstates a localised mode's participation ratio.", "columns": ["per cent of the modes", "their mean diffusivity in mm²/s", "per cent of the conductivity at 300 K", "their mean participation ratio at Γ", "per cent of the infrared intensity at Γ, by the Born charges of every cell"], "by_wavenumber_per_cm": {"0 to 50": [2.1, 0.744, 6.3, 0.16, 0.2], "50 to 100": [8.7, 0.455, 15.8, 0.21, 1.2], "100 to 150": [9.7, 0.376, 14.3, 0.26, 2.5], "150 to 200": [9.0, 0.298, 10.3, 0.34, 4.1], "200 to 250": [7.8, 0.267, 7.7, 0.39, 7.6], "250 to 300": [7.2, 0.297, 7.5, 0.37, 9.1], "300 to 350": [7.2, 0.313, 7.6, 0.37, 11.5], "350 to 400": [7.1, 0.315, 7.0, 0.36, 10.7], "400 to 450": [6.5, 0.308, 5.9, 0.34, 8.5], "450 to 500": [6.0, 0.277, 4.5, 0.32, 7.1], "500 to 550": [5.4, 0.268, 3.6, 0.29, 8.1], "550 to 600": [4.8, 0.266, 2.9, 0.26, 7.5], "600 to 650": [3.9, 0.266, 2.1, 0.25, 6.0], "650 to 700": [3.7, 0.265, 1.8, 0.23, 4.8], "700 to 750": [3.5, 0.23, 1.3, 0.19, 3.6], "750 to 800": [2.8, 0.196, 0.8, 0.16, 2.5], "800 to 850": [2.2, 0.144, 0.4, 0.11, 2.4], "850 to 900": [1.6, 0.094, 0.2, 0.08, 1.7], "900 to 950": [0.5, 0.062, 0.0, 0.04, 0.7], "950 to 1000": [0.1, 0.009, 0.0, 0.02, 0.1]}}, "dielectric_response": {"method": "Perturbation theory in r²SCAN+rVV10 by our DFT code, on a shifted 2×2×2 mesh, with the ions' part from the harmonic modes at Γ. One soft mode can dominate that part in a cell, so these are medians over every cell.", "known_error": "These weren't themselves checked against measurements. In 356 oxide cells both constants were a median 2% above those of a method in VASP, whose static constant erred by about 25% against measured oxides. That one was 1.6 to 1.8 times too high for five of nine films with much La or Zr, and only 0.4 to 0.6 of the four highest measured constants, those of Nb₂O₅, SrTa₂O₆, LaLuO₃ and a bismuth borate.", "electronic_dielectric_constant": 4.03, "static_dielectric_constant": 20.1, "mean_born_charges_e": {"Al": 2.89, "Hf": 4.82, "La": 4.22, "O": -2.38, "Ta": 5.81}}, "run_times": ["r²SCAN+rVV10 relaxation, perturbation theory with a field and Allen–Feldman sums in our DFT code, 6 runs (101 atoms): 615 to 741 s each on 16 vCPUs (AMD EPYC)."]}